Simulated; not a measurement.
{"kind": "the pinning of a ferroelectric domain wall by a point defect", "material": "AlN", "phase": "wurtzite (P6₃mc), whose non-polar parent has flat hexagonal layers. That phase is assumed, and needn't be the stable one, nor switch in practice", "condition": "on its own relaxed lattice", "wall": "180° wall on (11-20), the armchair inversion boundary", "defect": "Ba in place of Al, with a charge of −1", "site": "at (0.333, 0.667, 0) of the non-polar parent's cell", "method": "Plane-wave PAW DFT at 0 K, with no applied field and no zero-point energy, in our DFT code, whose builds are named with the runs below. The main method is r²SCAN+rVV10, on whose forces the structures were relaxed. The periodic cell has 240 sites and two walls, and is 23 Å long. Its vectors are held at the clean cell's, midway through a step. The defect repeats every 9.9 Å along the wall, one to 107 Å², and every energy is for that area. A uniform background balances its charge, with no correction. Its images make a charged sheet, whose field can attract a wall that is more polarisable than a domain. One wall was put at 6 places, 1.6 Å apart. At each, the defect began on its own site, wherever the switching had carried that, and its diffusion wasn't searched. Deep in a domain the defect lies 7.0 Å or more from either wall. Each time DFT relaxed it, the learned potential PET-MAD then relaxed 11 shaken copies, and DFT tried the lowest other forms that it found, and those from the wall's other places, if any. A wall's stated distance leaves out any slide or lean of under a fifth of a step. At its lowest place, the host's moves and any empty site count from a clean cell whose wall lies only about there, which can shift them by 0.1 Å or more. A climbing elastic band joins each place to the next. It began on the clean wall's path, and on another too where PET-MAD found a lower one from other orders of the moving rows. The wall was held flat, so that all the rows of atoms in one plane reverse together, and PET-MAD proposed the band's steps. A wall that moves row by row meets lower barriers. The values in r²SCAN, PBEsol, LDA and HSE06 are single points on the main method's structures, stretched to each one's own lattice, which tend to agree better than separate relaxations would. Our DFT code's energies are on a shifted 2×2×1 k-mesh, at a cutoff of 540 eV (510 in HSE06). Its search for lower electronic states was on for each of those points, which were closed shells, without spin.", "numerical_checks": "For 55 cases in AlN, GaN and ZnO, a cell of 1.5 or 2 times the area, with longer columns, changed 54 bindings by 0.012 eV on average (7% of their mean size, and 0.15 eV at most, though some under 0.04 eV rose by half or more), and one by 0.22 eV, or 46% (GaN's N vacancy with a charge of +3, which took another form in the wider cell). But the barrier through the defect, less the clean wall's, fell in 46 of the 47 that have one, on average by about 100% of its mean size, and in nine enough to change its sign. For three defects in PbTiO₃, at 2.25 times the area, those two changes were 27% and 87%. For six at HfO₂'s Pbca wall, at twice the area, they were 7% and 104%, and for a charged vacancy the second changed sign. At another of HfO₂'s (010) walls three bindings fell by 8 to 38%, most for a charged vacancy that had held the wall partway through a step. So barriers, and such bindings, hold only for the cell that is named. Other walls of fluorites, and the niobates, hadn't been compared so. In 16 cases VASP's bindings on the same structures differed by 4% on average. Three times as many shaken copies changed none of 15 defects in AlN, HfO₂ and PbTiO₃ by over 1 meV, but shakes can miss a lower form altogether. Only fluorites can have had such starts, and the method says if they did. ", "series": ["The 180° wall on (11-20), the armchair inversion boundary, in AlN, on its own relaxed lattice, with a defect at (0.333, 0.667, 0) of the non-polar parent's cell, in a supercell of 240 sites, changing the defect"], "lab_check": "No measured barrier or binding energy was found, nor any directly measured wall energy, so those are unchecked. The main method met five of six marks on walls' structure and gap, which were set beforehand. At GaN's (10-10) wall one domain's Ga layers lie 7.5 pm along c from the other's N layers, against a measured 8 ± 1 (7% less), and the wall expands by 4.7 pm, against 0 ± 4, which is the miss (1.7% of the planes' spacing; Labat et al., doi:10.1021/acsnano.5b03857). That plane is lower than (11-20), as is seen. The gap there is unchanged within 0.4%, where luminescence suggests a fall of 0.55% (arXiv:1607.04036). That met its mark only barely, so small changes of a gap shouldn't be trusted. In GaN with 31% Sc, the steps between facing columns are 2% larger for the metals, and 15% smaller for N, than those imaged in a film that its authors modelled at that share (arXiv:2312.08645).", "doubts": ["Some of these results are doubtful; see the notes after them."], "frame": "The wall lies in the xy plane, with the domain A above it and B below, and a step moves it upwards, so that B grows. From the non-polar parent, A's cations are shifted against its anions towards +x, and B's towards −x, and at a 90° wall both towards +z as well. A row is a line of atoms along x.", "meanings": "The binding energy is how far the lowest of the wall's places lies below the defect deep in the domain that it prefers. It's about zero or negative for a defect that repels the wall. The highest climb is the largest rise from any place to a later one as the wall passes, where steps beyond those calculated are taken to have the clean barrier.", "binding_energy_eV": {"r²SCAN+rVV10": 0.078, "r²SCAN": 0.079, "PBEsol": 0.062, "LDA": 0.065, "HSE06": 0.074}, "energy_deep_in_B_less_that_deep_in_A_eV": {"r²SCAN+rVV10": 0.0, "r²SCAN": 0.0, "PBEsol": 0.0, "LDA": 0.0, "HSE06": 0.0}, "clean_wall's_barrier_eV": {"r²SCAN+rVV10": 2.042, "r²SCAN": 2.048, "PBEsol": 1.873, "LDA": 1.946, "HSE06": 2.017}, "barrier_of_the_step_through_the_defect_upwards_and_downwards_eV": {"r²SCAN+rVV10": [2.116, 2.115], "r²SCAN": [2.126, 2.125], "PBEsol": [1.929, 1.929], "LDA": [2.006, 2.006], "HSE06": [2.09, 2.09]}, "highest_climb_to_pass_the_defect_upwards_and_downwards_eV": {"r²SCAN+rVV10": [2.525, 2.525], "r²SCAN": [2.539, 2.539], "PBEsol": [2.279, 2.278], "LDA": [2.36, 2.359], "HSE06": [2.487, 2.487]}, "agreement": "The methods agree on the sign of the defect's binding energy to the wall, and span 22% of the largest value. The methods agree on the sign of the barrier of the step through the defect, as the mean of its two directions, less the clean wall's, and span 28% of the largest value. The methods agree on the sign of the highest climb to pass the defect, in the harder direction, less the clean wall's barrier, and span 17% of the largest value.", "as_the_wall_passes": {"states": ["defect deep in A", "wall 3.9 Å below the defect", "top of band 1", "wall 2.3 Å below the defect", "top of band 2", "wall 0.8 Å below the defect", "top of band 3", "wall 0.8 Å above the defect", "top of band 4", "wall 2.3 Å above the defect", "top of band 5", "wall 3.9 Å above the defect", "defect deep in B"], "energies_eV": {"r²SCAN+rVV10": [0.0, -0.078, 2.019, 0.136, 2.447, 0.273, 2.389, 0.273, 2.447, 0.136, 2.019, -0.078, 0.0], "r²SCAN": [0.0, -0.079, 2.021, 0.133, 2.459, 0.286, 2.412, 0.286, 2.459, 0.133, 2.021, -0.079, 0.0], "PBEsol": [0.0, -0.062, 1.866, 0.126, 2.216, 0.193, 2.123, 0.194, 2.217, 0.126, 1.867, -0.062, 0.0], "LDA": [0.0, -0.065, 1.938, 0.13, 2.294, 0.203, 2.21, 0.204, 2.295, 0.131, 1.938, -0.064, 0.0], "HSE06": [0.0, -0.074, 1.997, 0.131, 2.413, 0.248, 2.338, 0.248, 2.413, 0.131, 1.997, -0.073, 0.0]}}, "in_r²SCAN+rVV10": {"clean_wall_energy_mJ_per_m2": 299, "single_domain": {"lattice_Å": {"a": 3.104, "c": 4.973}, "change_of_polarisation_as_the_wall_passes_by_Berry_phases_µC_per_cm2": 269.7}, "deep_in_A": {"Ba in place of Al": {"distances_to_the_nearest_counter_ions_Å": [2.4, 2.4, 2.4, 2.49, 3.17], "Bader_charge": 1.27}, "furthest_move_of_a_host_atom": "N, by 0.70 Å"}, "deep_in_B": {"Ba in place of Al": {"distances_to_the_nearest_counter_ions_Å": [2.4, 2.4, 2.4, 2.49, 3.17], "Bader_charge": 1.27}, "furthest_move_of_a_host_atom": "N, by 0.70 Å"}, "at_the_lowest_of_the_wall's_places": {"Ba in place of Al": {"distances_to_the_nearest_counter_ions_Å": [2.4, 2.41, 2.41, 2.49, 3.17], "Bader_charge": 1.27}, "furthest_move_of_a_host_atom": "N, by 0.69 Å"}}, "from_the_last_filled_level_to_the_first_empty_one_on_the_k-mesh_deep_in_A_deep_in_B_and_at_the_lowest_place_eV": {"about": "The charged sheet bends the bands across this cell, which can narrow these by 1 eV or more, and in a squat cell its images can widen them. So they're neither the crystal's gap nor a lone defect's level.", "r²SCAN+rVV10": [4.29, 4.29, 4.31], "HSE06": [5.08, 5.08, 5.1], "with_the_walls_and_no_defect": {"r²SCAN+rVV10": 5.43, "HSE06": 6.19}}, "structure_in_r²SCAN+rVV10": {"about": "The atoms within 3.9 Å of the defect at the lowest of the wall's places, in Å from it.", "atoms": ["Ba 0.000 0.000 0.000", "N -0.884 -1.074 1.960", "N -0.877 2.240 0.019", "N -0.898 -1.088 -1.958", "N 2.492 0.027 0.015", "Al 2.543 -0.896 -1.600", "Al 2.541 -0.892 1.624", "Al 2.541 1.880 0.020", "Al -0.131 -2.705 -1.637", "N -3.169 0.025 0.014", "Al -0.155 0.014 -3.172", "Al -0.138 -2.706 1.660", "Al -0.130 2.808 -1.541", "Al -0.133 -0.007 3.219", "Al -0.134 2.807 1.577", "Al -2.684 -0.897 -1.608", "Al -2.683 -0.895 1.632", "Al -2.680 1.885 0.020", "N 1.784 -2.635 -1.549", "N 1.790 0.019 -3.066", "N 1.787 -2.637 1.584", "N -0.679 -3.515 0.014", "N 1.784 2.716 -1.514", "N 1.790 0.017 3.120", "N 1.789 2.714 1.555", "N -0.661 1.817 -3.073", "N -0.677 1.822 3.130"]}, "notes_on_the_results": {"doubts": ["The lowest place is at an end of the range, so a deeper one may lie beyond it."]}, "run_times": ["r²SCAN+rVV10 relaxation of the unit cell in our DFT code, with starts or steps proposed by the learned potential PET-MAD, and its Berry phases (4 atoms): 26 s on 8 vCPUs (AMD EPYC).", "r²SCAN+rVV10 relaxations and elastic bands of a clean wall in our DFT code, with starts or steps proposed by the learned potential PET-MAD (60 atoms): 322 s on 8 vCPUs (AMD EPYC).", "r²SCAN+rVV10 single points in our DFT code, with a search for lower electronic states (60 atoms): 61 s on 8 vCPUs (AMD EPYC).", "r²SCAN+rVV10 relaxations and elastic bands of the clean wall in the defect's cell, in our DFT code, with starts or steps proposed by the learned potential PET-MAD (240 atoms): 3,493 s on 16 vCPUs (AMD EPYC).", "r²SCAN+rVV10 relaxations of the defect with the wall at one place, in our DFT code, with starts or steps proposed by the learned potential PET-MAD, 8 runs (240 atoms): 166 to 404 s each on 16 vCPUs (AMD EPYC, Intel Xeon).", "r²SCAN+rVV10 relaxations in our DFT code, where the defect's forms at the wall's places differed, from each other's (240 atoms): 849 s on 16 vCPUs (Intel Xeon).", "r²SCAN+rVV10 elastic bands of one step of the wall, in our DFT code, with starts or steps proposed by the learned potential PET-MAD, 5 runs (240 atoms): 1,151 to 3,782 s each on 16 vCPUs (AMD EPYC, Intel Xeon).", "r²SCAN+rVV10 single points in our DFT code, with a search for lower electronic states, 2 runs (240 atoms): 378 to 711 s each on 16 vCPUs (AMD EPYC, Intel Xeon).", "r²SCAN relaxation of the unit cell in our DFT code, with starts or steps proposed by the learned potential PET-MAD, and its Berry phases (4 atoms): 22 s on 8 vCPUs (AMD EPYC).", "r²SCAN single points in our DFT code, with a search for lower electronic states, 2 runs (240 atoms): 442 to 807 s each on 16 vCPUs (Intel Xeon).", "PBEsol relaxation of the unit cell in our DFT code, with starts or steps proposed by the learned potential PET-MAD, and its Berry phases (4 atoms): 20 s on 8 vCPUs (AMD EPYC).", "PBEsol single points in our DFT code, with a search for lower electronic states, 2 runs (240 atoms): 165 to 545 s each on 16 vCPUs (AMD EPYC, Intel Xeon).", "LDA relaxation of the unit cell in our DFT code, with starts or steps proposed by the learned potential PET-MAD, and its Berry phases (4 atoms): 17 s on 8 vCPUs (AMD EPYC).", "LDA single points in our DFT code, with a search for lower electronic states, 2 runs (240 atoms): 189 to 1,404 s each on 16 vCPUs (AMD EPYC, Intel Xeon).", "HSE06 relaxation of the unit cell in our DFT code, with starts or steps proposed by the learned potential PET-MAD (4 atoms): 19 s on 8 vCPUs (AMD EPYC).", "HSE06 single points in our DFT code, with a search for lower electronic states (240 atoms): 85 s on one H200.", "HSE06 single points in our DFT code, with a search for lower electronic states (240 atoms): 168 s on one H100."]}